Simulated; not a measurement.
{"formula": "Mg30ZnTiO32", "space_group": "P4/mmm", "property": "relaxed structure and formation energy", "method": {"name": "r²SCAN+U (U = 1.4 eV on Ti)", "program": "dft", "known_error": "On oxides and halides with a U in our tests, it missed measured formation enthalpies by 0.03 eV per atom and volumes by 1% on average. Its competing phases and elements may have used any of our builds. Put on one zero, their energies agreed within 0.13 meV per atom in nine of ten, but about one magnetic run in fifty ended in another state."}, "notes": ["A learned potential took the relaxation's first steps, and DFT finished it. No distortion of lower symmetry was looked for, except any that an order of spins or orbitals brings, so the crystal may be unstable against one.", "The hull is built from a list of measured and predicted phases of these elements, in the same method. Most of those were relaxed by a learned potential and then loosely by DFT, which in a few left the potential's cell as it was.", "The energies of the metals with a U, and of O₂, F₂ and Cl₂, each have a shift that is fitted to measured formation enthalpies.", "A label such as Mg1 counts that element's sites, in the structure's order.", "The formation energy is relative to hcp Mg, hcp Zn, Ti's fitted energy and O₂'s fitted energy.", "Our list of phases has no other structure of this formula, so none was compared.", "The relaxed crystal is itself among the listed phases, one from the Materials Project.", "In our tests on oxides, the gap in r²SCAN with a U missed measured ones by 0.5 eV on average, and was about as often too wide as too narrow.", "r²SCAN+U can choose the wrong magnetic order, or give one to a crystal that really has none."], "caution": "Some of these results are doubtful; see the notes after them.", "structure": {"cell": {"a": 8.432, "c": 8.435}, "sites": [["Mg", "1a", 0, 0, 0], ["Mg", "1c", 0.5, 0.5, 0], ["Mg", "2e", 0, 0.5, 0.5], ["Mg", "2f", 0, 0.5, 0], ["Mg", "4j", 0.2499, 0.2499, 0], ["Mg", "4k", 0.2487, 0.2487, 0.5], ["Mg", "8s", 0.2498, 0, 0.2499], ["Mg", "8t", 0.2488, 0.5, 0.2489], ["Zn", "1b", 0, 0, 0.5], ["Ti", "1d", 0.5, 0.5, 0.5], ["O", "2g", 0, 0, 0.2468], ["O", "2h", 0.5, 0.5, 0.2427], ["O", "4i", 0, 0.5, 0.2489], ["O", "4l", 0.2499, 0, 0], ["O", "4m", 0.2519, 0, 0.5], ["O", "4n", 0.2491, 0.5, 0], ["O", "4o", 0.2432, 0.5, 0.5], ["O", "8r", 0.2499, 0.2499, 0.2503]], "relaxed_in": "r²SCAN+U (U = 1.4 eV on Ti)", "before_relaxation": {"source": "a calculated one from the Materials Project", "space_group": "P4/mmm", "cell": {"a": 8.528, "c": 8.551}, "sites": [["Mg", "1a", 0, 0, 0], ["Mg", "1c", 0.5, 0.5, 0], ["Mg", "2e", 0, 0.5, 0.5], ["Mg", "2f", 0, 0.5, 0], ["Mg", "4j", 0.2501, 0.2501, 0], ["Mg", "4k", 0.2482, 0.2482, 0.5], ["Mg", "8s", 0.2501, 0, 0.2497], ["Mg", "8t", 0.2501, 0.5, 0.2489], ["Zn", "1b", 0, 0, 0.5], ["Ti", "1d", 0.5, 0.5, 0.5], ["O", "2g", 0, 0, 0.2467], ["O", "2h", 0.5, 0.5, 0.2407], ["O", "4i", 0, 0.5, 0.2498], ["O", "4l", 0.25, 0, 0], ["O", "4m", 0.2534, 0, 0.5], ["O", "4n", 0.249, 0.5, 0], ["O", "4o", 0.247, 0.5, 0.5], ["O", "8r", 0.25, 0.25, 0.2508]]}}, "values": {"formation_energy_eV_per_atom": -2.977, "energy_above_hull_meV_per_atom": 39, "band_gap_eV": 1.46, "density_g_per_cm3": 3.75, "volume_Å3_per_atom": 9.37, "magnetic_order": "ferromagnetic", "kind_of_order_is_decided_in_this_method": false, "net_moment_μB_per_formula_unit": 2.0, "dimensions_of_bonding": 3, "is_polar": false, "nearest_neighbours_Å": {"Mg–O": 2.05, "Zn–O": 2.12, "Ti–O": 2.17}, "neighbours": {"Mg1, Mg2, Mg3, Mg4, Mg5, Mg6, Mg7 and Mg8": "6 O at 2.05 to 2.12 Å [MgO₆ octahedron]", "Zn": "6 O (4 at 2.12 and 2 at 2.14 Å) [ZnO₆ octahedron]", "Ti": "6 O at 2.17 Å [TiO₆ octahedron]", "O1 and O5": "5 Mg at 2.08 to 2.11 Å and 1 Zn at 2.12 to 2.14 Å", "O2 and O7": "5 Mg at 2.05 to 2.12 Å and 1 Ti at 2.17 Å", "O3, O4, O6 and O8": "6 Mg at 2.10 to 2.12 Å"}, "shortest_distances_of_other_pairs_Å": {"Mg–Zn": 2.97, "Mg–Mg": 2.97, "Mg–Ti": 3.0}, "lowest_mixture_of_other_formulas": [{"formula": "MgO", "space_group": "Fm-3m", "share_of_atoms": 0.906, "formation_energy_eV_per_atom": -3.047, "structure_is_from": "the Materials Project"}, {"formula": "MgTiO3", "space_group": "R-3", "share_of_atoms": 0.078, "formation_energy_eV_per_atom": -3.251, "structure_is_from": "the Materials Project"}, {"formula": "Zn", "share_of_atoms": 0.016}], "energy_above_that_mixture_meV_per_atom": 39}, "notes_on_the_results": {"notes": ["Through its 6 O, each Mg shares edges with 10 to 12 Mg, 0 to 1 Zn and 0 to 1 Ti, and corners with 2 to 6 Mg (Mg–O–Mg 177 to 180°), 0 to 2 Zn and 0 to 2 Ti. Through its 6 O, Zn shares edges with 12 Mg, and corners with 6 Mg. Through its 6 O, Ti shares edges with 12 Mg, and corners with 6 Mg.", "The magnetic order is undecided, since the lowest states are too close to rank with confidence. The spins lie 8.4 Å or more apart and hardly couple, so they would be paramagnetic at all but the lowest temperatures.", "Occupations of the d shells' natural orbitals, out of 1 for each spin, with U = 1.4 eV on Ti: Ti, majority 0.98 × 2, 0.15 × 2, 0.07 and minority 0.14 × 2, 0.07, 0.06 × 2.", "The electrons with a U may settle in several states, and this is the lowest that a search found in this cell. The orbitals with a U have less symmetry than the starting structure, and the atoms were free to follow.", "Whether the band gap is direct is left open, since the calculated cell is nearly 32 copies of a smaller one, whose bands it folds together."]}, "run_times": {"relaxation_and_ground_state": ["The learned potential PET-MAD, first guess at the structure, which DFT may not use (64 atoms): 23 s on 4 vCPUs (AMD EPYC).", "r²SCAN+U single point, 14 runs: from 9 s (64 atoms, 18 k-points, light settings) to 63 s (128 atoms, 8 k-points, spin-polarised, light settings) on 16 vCPUs, summing to 7.1 min.", "r²SCAN+U search for the lowest filling of the orbitals (64 atoms, 4 k-points, spin-polarised, light settings): 9.3 min on 16 vCPUs (Intel Xeon).", "r²SCAN+U search for the lowest filling of the orbitals (64 atoms, 4 k-points, spin-polarised, light settings): 66 s on 4 vCPUs (Intel Xeon).", "r²SCAN+U relaxation, 5 runs (spin-polarised): from 96 s (64 atoms, 96 k-points, 2 steps) to 3.5 min (128 atoms, 48 k-points, 2 steps) on 16 vCPUs (Intel Xeon), summing to 13 min.", "r²SCAN+U single point with band energies, 2 runs (64 atoms, 96 k-points, spin-polarised): 2.7 min (bands at 55 k-points) and 3.1 min (bands at 47 k-points) on 16 vCPUs (Intel Xeon).", "Together these used 9.4 vCPU-hours."]}}